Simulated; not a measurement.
{"formula": "MgHgSe2", "space_group": "P2_1/m", "property": "refractive index and optical absorption", "method": {"name": "r²SCAN+rVV10 by independent particles, moved to HSE06's gap, without excitons, local fields, phonons or spin–orbit coupling", "program": "dft", "known_error": "In our tests on 54 crystals with direct gaps over 1.2 eV, it missed the refractive index measured below the gap by 3% on average, while Abbe numbers were about a quarter too high, and absorption near the edge was often only half the measured."}, "notes": ["If p, d or f levels of Hg form a band edge, spin–orbit coupling mixes them, which can shrink the spread between polarisations.", "The onsets share the error of HSE06's gap. In our tests on 150 semiconductors to which it gave 1 to 4 eV, HSE06 missed the measured gap by 0.3 eV on average, and was up to about 1 eV too narrow in ionic ones.", "The remaining notes are on the crystal's structure and ground state.", "Without spin–orbit coupling, a narrow gap in r²SCAN+rVV10 of a compound of Sb, Te, Hg or Tl can be too wide as well as too narrow."], "caution": "Some of these results are doubtful; see the notes after them.", "values": {"refractive_index_at_long_wavelengths": 2.8, "electronic_permittivity": 7.81, "refractive_index_at_589_nm": 3.21, "refractive_index_at_589_nm_by_polarisation": {"along b": 2.5, "at 20° from a": 3.18, "at 18° from c": 3.85}, "birefringence_at_long_wavelengths": 0.834, "birefringence_at_589_nm": 1.352, "abbe_number": null, "onset_of_direct_absorption_at_1_per_μm_eV": 1.42, "onset_above_band_gap_eV": 0.07, "onset_of_direct_absorption_at_10_per_μm_eV": 2.32, "direct_absorption_at_589_nm_per_μm": 7.2, "efficiency_of_an_ideal_solar_cell_0.5_μm_thick_by_direct_absorption_percent": 30.1}, "structure": {"cell": {"a": 4.024, "b": 6.781, "c": 7.113, "beta": 91.62}, "sites": [["Mg", "2a", 0, 0, 0], ["Hg", "2e", 0.3893, 0.25, 0.4735], ["Se", "2e", 0.5055, 0.25, 0.1281], ["Se", "2e", 0.9332, 0.25, 0.709]], "relaxed_in": "r²SCAN+rVV10", "starting_structure": "a calculated one from the Alexandria database"}, "ground_state": {"method": "r²SCAN+rVV10", "program": "dft", "energy_above_hull_meV_per_atom": 52, "magnetic_order": "none"}, "notes_on_the_results": {"notes": ["Every transition is moved up by 0.38 eV, which makes the least direct gap 1.36 eV, as in HSE06. That is also its band gap.", "The transition across r²SCAN+rVV10's least direct gap, at Γ, is allowed: its Kane energy 2|p|²/m is 3.76 eV, as a mean over polarisations.", "Some polarisation reaches 1 per μm at 1.37 eV, and at 2.09 eV all of them do, a spread of 0.72 eV. The first polarisation lies perpendicular to the bc plane and the last along b, 90° apart.", "Up to 8 eV, the mean ε₂, smoothed by 0.1 eV, has peaks of 12 at 4.0 eV and 9.2 at 6.9 eV.", "Light of 589 nm lies above the direct gap, so the index there is the real part of a complex one, which we haven't tested and which can change fast with the wavelength. The mean index rises by 0.0326 from 656 to 486 nm, for an Abbe number of 67.8, which doesn't count, since the crystal absorbs at or near those wavelengths.", "Sunlight (AM1.5G) offers 34.4 mA/cm² above the band gap of 1.36 eV, of which a film 500 nm thick on a mirror, with no reflection at its front, absorbs 30.9. With only the radiative loss of a perfect absorber with that gap, a film's efficiency would be 30.1%.", "The remaining notes are on the crystal's structure and ground state.", "Another structure of this formula, one from Alexandria in space group Pmn2_1, lies 18 meV per atom below the crystal."]}, "run_times": {"this_property": ["HSE06 single point with band energies (8 atoms, 84 k-points, bands at 3 k-points): 21 s on 16 vCPUs (AMD EPYC).", "r²SCAN+rVV10 single point with independent-particle optics (8 atoms, 168 k-points, 84-point k-mesh for the optics, 99 bands, k·p interpolation between the k-points): 62 s on 4 vCPUs (AMD EPYC).", "r²SCAN+rVV10 single point with independent-particle optics (8 atoms, 168 k-points, 1 k-point for the optics, 13 empty bands): 29 s on 4 vCPUs (AMD EPYC).", "Together these used 12 vCPU-minutes."]}}